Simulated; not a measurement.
{"formula": "TlZnPdF6", "space_group": "Imma", "property": "magnetic ground state among collinear orders", "method": {"name": "r²SCAN", "program": "dft", "known_error": "On insulators without a U in our tests, it told rightly whether a magnet has a net moment or is an antiferromagnet in 124 of 135, missed measured ordered moments by 0.4 μB on average, and gave an order to 9 of 22 that really have none. Its competing phases and elements may have used any of our builds. Put on one zero, their energies agreed within 0.13 meV per atom in nine of ten, but about one magnetic run in fifty ended in another state."}, "notes": ["The moments are spins alone, and a site's is that within a sphere whose radius is about 0.4 of its atom's shortest bond.", "The values with spin–orbit coupling rest on a further run, with no atom moved and the spins started along c. All the others leave it out."], "caution": "Some of these results are doubtful; see the notes after them.", "structure": {"cell": {"a": 7.154, "b": 7.859, "c": 10.248}, "sites": [["Tl", "4e", 0, 0.25, 0.5939], ["Zn", "4c", 0.25, 0.25, 0.25], ["Pd", "4a", 0, 0, 0], ["F", "4e", 0, 0.25, 0.3245], ["F", "4e", 0, 0.25, 0.9157], ["F", "16j", 0.2022, 0.0587, 0.1207]], "relaxed_in": "r²SCAN", "starting_structure": "a calculated one from the Alexandria database"}, "values": {"magnetic_order": "antiferromagnetic", "kind_of_order_is_decided_in_this_method": true, "net_moment_μB_per_formula_unit": 0.0, "site_moments_μB": {"Pd": [0.53, -0.53]}, "with_spin_orbit": {"sizes_of_spin_moments_μB": {"Pd": 0.53}}, "without_it_on_the_same_k_points": {"sizes_of_spin_moments_μB": {"Pd": 0.53}}, "list_of_orders": [{"order": "the ground state's order (spins opposed in all of the Pd–Pd pairs at 3.93 Å and all at 6.25 Å)", "energy_meV_per_magnetic_atom": -106}, {"order": "spins opposed in all of the Pd–Pd pairs at 3.93 Å and none at 6.25 Å", "energy_meV_per_magnetic_atom": -106}, {"order": "parallel spins", "energy_meV_per_magnetic_atom": 0}, {"order": "spins opposed in none of the Pd–Pd pairs at 3.93 Å and half at 6.25 Å", "energy_meV_per_magnetic_atom": 0.6}]}, "ground_state": {"method": "r²SCAN", "program": "dft", "energy_above_hull_meV_per_atom": 52}, "notes_on_the_results": {"notes": ["By their coarse meshes of k-points, the list's energies can be several meV off.", "Spins are opposed in all of the Pd–Pd pairs at 3.93 Å. The spins form alternating (011) layers, 3.1 Å apart.", "This is the lowest state found from 15 collinear starts. The list's distances and energies, per Pd, are from rougher runs with fewer k-points, on one structure close to the final one. With the two compared states relaxed and with the full k-points, this state lies 62 meV per Pd below parallel spins. The list leaves out further states, from +0.9 up.", "Parallel spins gain 39 meV per Pd over the state without moments, to which they first led, when they are relaxed from the opposed order's symmetrised structure and larger moments. That shifts atoms by up to 0.40 Å, and the gain includes any tilts or other moves that come with it. The comparison of the orders is with that state.", "Without a U, the gap in r²SCAN of a compound with moments on an open d shell can be several times too narrow."]}}